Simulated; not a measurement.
{"formula": "Fe2RhPt", "space_group": "P4/mmm", "property": "plasma frequency and Fermi velocity", "method": {"name": "r²SCAN", "program": "The DFT code and BoltzTraP2 26.3.1", "known_error": "In our tests on 28 metals, its plasma frequencies missed the measured ones by 13% in the median and were mostly too high, most of all in the magnets Fe and FeSn, at 1.7 and 2.6 times the measured."}, "notes": ["BoltzTraP2 interpolated the bands from 192 irreducible k-points. The sums over the Fermi surface are at 300 K, without spin–orbit coupling. The plasma frequency is Drude's, unscreened. All electrons are taken to have one mean free path λ, which isn't calculated. Correlations that make electrons heavier are left out.", "These are the figures of the magnetic order that is given, and can change much with that order.", "The remaining notes are on the crystal's structure and ground state.", "r²SCAN puts the magnetic metals Cr, Fe and Co too low in energy beside many of their compounds, so one that has been made can seem unstable, most of all where that element is among its competing phases.", "r²SCAN can give a metal moments that are too large, or that the real one lacks, and can choose the wrong order."], "structure": {"cell": {"a": 2.791, "c": 6.952}, "sites": [["Fe", "2g", 0, 0, 0.2411], ["Rh", "1c", 0.5, 0.5, 0], ["Pt", "1d", 0.5, 0.5, 0.5]], "relaxed_in": "r²SCAN", "starting_structure": "a calculated one from the Alexandria database"}, "values": {"plasma_frequency_eV": 4.23, "rms_fermi_velocity_1e5_m_per_s": 4.05, "resistivity_times_mean_free_path_1e-16_ohm_m2": 11.9, "lowest_plasma_frequency_eV": 3.2, "highest_plasma_frequency_eV": 5.76, "resistivity_times_mean_free_path_along_best_axis_1e-16_ohm_m2": 6.62, "resistivity_times_mean_free_path_along_worst_axis_1e-16_ohm_m2": 19.7}, "ground_state": {"method": "r²SCAN", "program": "dft", "energy_above_hull_meV_per_atom": 31, "magnetic_order": "antiferromagnetic"}, "notes_on_the_results": {"notes": ["The plasma frequency is 3.20 eV in the ab plane and 5.76 along c, with a root mean square of 4.23. On their own k-mesh, these sums have 0.57 states per eV and atom at the Fermi level.", "The resistivity times λ is 19.7 × 10⁻¹⁶ Ω m² in the ab plane and 6.62 along c, with a harmonic mean of 11.9."]}, "run_times": {"this_property": ["r²SCAN single point with band energies, 3 runs (8 atoms, 810 k-points, spin-polarised): from 14 s (bands at 75 k-points) to 36 s (bands at 320 k-points) on 16 vCPUs (Intel Xeon), summing to 75 s.", "BoltzTraP2, band interpolation and Boltzmann transport, 2 runs (8 atoms, 16 bands): 9 s (75 irreducible k-points) and 9 s (192 irreducible k-points) on 4 vCPUs (AMD EPYC).", "Together these used 21 vCPU-minutes."]}}